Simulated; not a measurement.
{"fragment": "Ru(CH3NC(CH3)NCH2)(Me-amd)(CO)2", "formula": "RuC10H17N4O2", "abbreviations": {"Me-amd": "N,N'-dimethylacetamidinate, C4H9N2"}, "face": "Ru(10-15)", "about": "Part of a network of reactions for the thermal atomic layer deposition of Ru on itself. The slab was cut from the crystal at rev-vdW-DF2's lattice (a = 2.711, c = 4.276 Å), and is 7.2 Å thick, with its lowest 50% of atoms held. It has narrow (0001) terraces, between steps of both close-packed sorts. In rev-vdW-DF2's tests of this slab with Cl, CO and an adatom, a finer k-mesh than the energies' moved an energy of adsorption by up to 0.01 eV (0.6%), a wider cell (where the site was the same) by 0.01 eV (0.6%), and more held layers by 0.13 eV (7.0%), where the percentages are of those energies' mean size.", "method": "Plane-wave PAW DFT. rev-vdW-DF2 made the structures and vibrations, from starts that learned potentials proposed, and r²SCAN+rVV10, optB88-vdW and RPBE are single points on those structures. optB88-vdW is close kin to rev-vdW-DF2, so their agreement shows little, and RPBE has no dispersion, so it binds large fragments too weakly. A star marks what is adsorbed. Each fragment is alone in its cell on a clean face, where a film that grows is crowded and rough. Energies are electronic, with no zero-point energy unless they say so. The slab is Ru100, with its lowest 50 atoms held, in a cell of 1.69 nm² by 25 Å, with a dipole correction. Its k-mesh is 2×2 shifted for structures and 2×2 shifted for energies, which are extrapolated from a Gaussian smearing of 0.2 eV. Each energy had a search for lower electronic states. rev-vdW-DF2's also tested for a magnet, and the other methods have spin only where it found one. Free molecules and solids were relaxed in rev-vdW-DF2 too, in cells and meshes of their own, and each method has one cutoff for them and the slab. Atoms count as bonded within 1.22 times the sum of their covalent radii plus 0.1 Å, and hollows of different stacking aren't told apart. Wavenumbers are with the slab held still, so by the reduced mass the stretch of a bond to one of its atoms is too low, by up to about half where that atom is much the lighter.", "search": "The learned potential PET-MAD relaxed 112 starts, which were made by docking it at random sites. It then tried 96 changes to the lowest. Another learned potential relaxed 144 more starts. DFT relaxed 4 of the proposed structures.", "known_errors": ["Against 9 binding energies of H, O and small molecules on Ru, Rh and Ir, derived from measurements, the mean absolute error was 0.33 eV (29% of the mean size) in rev-vdW-DF2, 0.49 (43%) in r²SCAN+rVV10, 0.33 (29%) in optB88-vdW and 0.29 (25%) in RPBE. In rev-vdW-DF2, all of them were too strong. RPBE's error is mostly that of NH₃ and two alkanes, which it binds too weakly or not at all. In rev-vdW-DF2, 7 differences between them of over 0.2 eV (0.61 on average) were 25% off, and 100% had the right sign. So rev-vdW-DF2 missed our pass mark (0.2 eV and 25%, with differences under 50% off and 85% right in sign). Trends between faces are barely tested. No measured case had a halogen, a precursor or a large ligand, or was on Mo or a compound.", "In all 26 whole reactions that were checked against tabulated enthalpies (of metal halides, carbonyls and RuO₄), all four methods put the way from the gaseous precursor to the film too far uphill, by a mean 1.6 to 1.9 eV a molecule (47% to 57% of the mean size). Their spread doesn't show this error, and how it's shared among the steps is unknown.", "A random 75 early fragments were searched again, about three times as hard and from another seed. In rev-vdW-DF2 that found a state over 0.1 eV lower (3% of a mean formation energy) in 6 of them, by at most 0.8 eV. The larger ones among them had had about 50 to 65 starts on PET-MAD, where later ones have 112."], "first_starts_that_became_something_else_on_PET-MAD": {"Ru(CH3NC(CH3)NCH2)(Me-amd)(CO)* + CO*": 20, "Ru(Me-amd)(CO)2* + CH3NC(CH3)NCH2*": 5, "Ru(CH3NC(CH3)NCH2)(Me-amd)(OCCO)*": 4, "Ru(CH3NC(CH3)N(CH3)CO)(CH3NC(CH3)NCH2)(CO)*": 3, "others": 6}, "formation_energy_eV": {"reaction": "Ru(solid) + 10 CH4(g) + 4 NH3(g) + 2 H2O(g) → Ru(CH3NC(CH3)NCH2)(Me-amd)(CO)2* + 19.5 H2(g)", "rev-vdW-DF2": 7.83, "r²SCAN+rVV10": 8.9, "optB88-vdW": 7.5, "RPBE": 13.74, "range": "6.24 eV, 66% of their mean size (1.40 eV without RPBE)", "signs": "agree"}, "in_rev-vdW-DF2": {"bonded": "Ru to 5 Ru; C to 1 Ru (×2); N to 2 Ru (×2); C to 2 Ru; O to 1 Ru", "bonds_to_the_slab_Å": {"Ru1–Ru(s)": [2.68, 2.71, 2.72, 2.82, 2.9], "C2–Ru(s)": [2.15], "N5–Ru(s)": [2.14, 2.19], "N20–Ru(s)": [2.13, 2.13], "C31–Ru(s)": [2.03], "C33–Ru(s)": [2.04, 2.17], "O34–Ru(s)": [2.34]}, "own_bonds_Å": {"C2–N5": 1.46, "N5–C6": 1.39, "C6–C7": 1.5, "Ru1–N11": 2.16, "C6–N11": 1.31, "N11–C12": 1.45, "C16–N20": 1.48, "N20–C21": 1.41, "C21–C22": 1.51, "Ru1–N26": 2.22, "C21–N26": 1.3, "N26–C27": 1.47, "Ru1–C31": 2.0, "C31–O32": 1.22, "Ru1–C33": 2.04, "C33–O34": 1.26}, "bader_charge_e": -1.4, "bader_charges_e": {"Ru1": 0.67, "C2": 0.14, "N5": -1.07, "C6": 0.98, "C7": 0.02, "N11": -1.11, "C12": 0.35, "C16": 0.3, "N20": -1.02, "C21": 0.96, "C22": 0.01, "N26": -1.09, "C27": 0.3, "C31": 0.59, "O32": -1.12, "C33": 0.42, "O34": -1.09}, "work_function_eV": {"clean": 4.87, "with_it": 3.75}, "d_band_centre_of_the_bonded_atoms_when_clean_eV": -1.43, "largest_move_of_a_slab_atom_Å": 0.17, "wavenumbers_cm-1": "61 66 69 85 101 102 111 121 125 127 135 148 155 168 176 187 193 206 209 219 229 237 252 264 289 305 317 341 360 382 390 398 402 408 421 461 483 532 533 548 556 565 617 629 636 801 805 931 949 981 1002 1004 1008 1041 1057 1065 1078 1083 1095 1112 1122 1124 1143 1244 1263 1340 1342 1349 1374 1384 1385 1402 1406 1412 1418 1422 1425 1431 1433 1436 1448 1455 1529 1537 1559 2889 2894 2905 2927 2933 2946 2951 2952 2975 2985 2986 3004 3020 3026 3045 3069 3078", "poses_and_their_eV_above_it_on_the_structures_mesh": [["Ru to 5 Ru; C to 1 Ru (×2); N to 2 Ru (×2); C to 2 Ru; O to 1 Ru", 0.0], ["Ru to 5 Ru; C to 1 Ru (×3); N to 1 Ru (×3)", 0.2], ["Ru to 4 Ru; C to 1 Ru (×2); N to 1 Ru (×3); C to 2 Ru; O to 1 Ru", 0.2]], "structure_Å": "Ru1 0.00 0.00 0.90; C2 3.87 2.21 1.29; H3 4.71 1.67 1.74; H4 3.86 3.26 1.63; N5 2.59 1.54 1.47; C6 1.90 1.51 2.68; C7 2.49 2.31 3.81; H8 3.57 2.09 3.90; H9 2.00 2.11 4.77; H10 2.40 3.38 3.58; N11 0.77 0.85 2.73; C12 -0.10 0.85 3.89; H13 -0.60 -0.13 3.96; H14 0.42 1.03 4.84; H15 -0.89 1.61 3.76; C16 3.95 -1.14 2.62; H17 4.38 -2.02 3.13; H18 3.44 -0.51 3.38; H19 4.77 -0.58 2.17; N20 2.99 -1.52 1.56; C21 1.91 -2.26 2.08; C22 2.24 -3.52 2.84; H23 1.96 -3.45 3.90; H24 3.31 -3.75 2.75; H25 1.68 -4.36 2.40; N26 0.67 -1.87 1.91; C27 -0.34 -2.70 2.58; H28 -1.34 -2.29 2.40; H29 -0.33 -3.73 2.19; H30 -0.16 -2.74 3.66; C31 -1.93 -0.39 1.24; O32 -2.91 -0.29 1.96; C33 -0.42 1.98 0.61; O34 -0.89 2.97 1.21; Ru(s) -0.62 1.26 -1.43; Ru(s) 0.70 -1.15 -1.46; Ru(s) -1.90 -1.04 -0.69; Ru(s) 1.44 2.28 -0.17; Ru(s) 2.67 -0.09 0.01; Ru(s) 3.99 2.13 -0.85; Ru(s) 3.95 -2.41 -0.13; Ru(s) 0.08 4.65 -0.10"}, "doubts": ["Some of these results are doubtful; see the notes after them."], "notes_on_the_results": {"doubts": ["In DFT 1 of its 4 starts didn't stay whole, and the lowest of those became Ru(CH3NC(CH3)NCH2)(CO)2* + Me-amd*, so this minimum may be a high and short-lived one, whose energy is no guide to how strongly the face binds it."]}, "run_times": ["a search for a fragment's poses with the learned potential PET-MAD (134 atoms): 2,371 s on 16 vCPUs (Intel Xeon).", "relaxations with a learned potential, and not DFT (134 atoms): 44 s on one shared H100.", "rev-vdW-DF2 relaxation of a slab, 5 runs (100 to 134 atoms): 60 to 1,942 s each on 16 vCPUs (AMD EPYC, Intel Xeon).", "rev-vdW-DF2 single point on a slab, with a search for lower electronic states, 3 runs (100 to 134 atoms): 44 to 1,029 s each on 16 vCPUs (AMD EPYC, Intel Xeon).", "r²SCAN+rVV10 single point on a slab, with a search for lower electronic states, 2 runs (100 to 134 atoms): 226 to 281 s each on 16 vCPUs (AMD EPYC).", "optB88-vdW single point on a slab, with a search for lower electronic states, 2 runs (100 to 134 atoms): 54 to 242 s each on 16 vCPUs (AMD EPYC, Intel Xeon).", "RPBE single point on a slab, with a search for lower electronic states, 2 runs (100 to 134 atoms): 59 to 66 s each on 16 vCPUs (AMD EPYC, Intel Xeon).", "rev-vdW-DF2 force constants of an adsorbate by finite differences in the DFT code, 6 runs (134 atoms): 1,119 to 3,185 s each on 16 vCPUs (AMD EPYC, Intel Xeon)."]}